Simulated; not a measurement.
{"property": "energy of a planar fault in a random alloy", "host": "Si", "host_structure": "diamond-cubic", "alloy": "Si(1−x)Ge(x) at x = 0.333", "fault": "intrinsic stacking fault on (1 1 1)", "series": ["The intrinsic stacking fault on (1 1 1) in diamond-cubic Si(1−x)Ge(x)"], "definition": "The energy is the excess over the same cell before it slips, for each unit of area. It's the mean over six planes, each slipped in turn in its three directions, with no atoms changing places, and so with no segregation. The alloy is taken as random, in the host's structure, and needn't be stable so.", "method": "r²SCAN, with plane waves and PAW, in a leaning periodic cell of 144 atoms with no vacuum, and one fault in its 19 Å. The cell is a special quasirandom one of our own making, with as many guests in each plane, annealed so that their pairs, and the changes in those on slipping, are near a random alloy's. Its volume and atoms were relaxed. After each slip the atoms and the cell's height relaxed again. The plane waves faded out smoothly about a cutoff of 360 eV, with Gaussian smearing of 0.02 eV, and energies are taken to zero width. It was relaxed on 2×2×1 k-points, and its energy is on 3×3×2. The DFT code's search for lower electronic states ran on each final structure, and included magnetic ones. HSE06 and PBEsol repeated every slip as single points on r²SCAN's structures, at 300 and 300 eV. The structures were scaled by 0.998 for PBEsol, which brings the pure host to that functional's own volume. HSE06 took the coarser mesh, and its energies add r²SCAN's change from that to the finer one. There is no spin–orbit coupling, and no vibration or temperature. r²SCAN took 3 such cells, from different seeds, and the energy is their mean. The other methods took the first alone, and add r²SCAN's change from that to the mean. The details below are the first's.", "known_errors": "The changes from the pure host missed their check against six measured alloys, of Cu, Ag, Ni and Ge. All fell, as measured, but five fell too far, and the median error was 91% (19 mJ/m²). In Cu that can take the energy below zero, where the measured ones stay positive. The one semiconductor was GeSi, whose measured change is within its own error. Real alloys needn't be random. Denser k-meshes moved three metallic alloys' energies by about 2 mJ/m² or less, which is up to a third of a small one. Six pure metals in this short cell were within 3 mJ/m² of their own records, which is 16% for Ag. Dilute cells from different seeds can be alike, and then understate the error.", "fault_energy_mJ_per_m2": {"r2SCAN": 59.0, "HSE06": 54.3, "PBEsol": 41.9}, "agreement": "The methods agree on the sign. They span 17.1, or 33% of their mean size.", "by_cell_r2SCAN_mJ_per_m2": [59.0, 58.8, 59.1], "by_slip_mJ_per_m2": {"r2SCAN": [60.1, 59.9, 57.6, 57.4, 60.0, 58.5, 58.1, 59.0, 56.7, 61.4, 57.2, 60.2, 57.6, 59.9, 59.1, 58.6, 60.0, 60.1], "HSE06": [56.1, 55.3, 52.3, 52.3, 56.0, 53.8, 53.4, 54.5, 51.6, 57.1, 51.7, 55.9, 52.3, 55.6, 54.4, 53.3, 55.8, 55.5], "PBEsol": [43.5, 42.7, 40.2, 40.0, 43.3, 41.4, 41.1, 42.1, 39.7, 44.5, 39.6, 43.4, 40.2, 43.3, 42.1, 41.2, 43.3, 43.0]}, "standard_deviation_of_single_slips_r2SCAN_mJ_per_m2": 1.3, "at_the_fault_r2SCAN": {"on_the_coarser_mesh_mJ_per_m2": 59.0, "expansion_along_the_normal_ang": 0.039, "bonds_across_a_plane": {"Ge–Ge": {"count": 4.0, "mean_ang": 2.447}, "Ge–Si": {"count": 16.0, "mean_ang": 2.403}, "Si–Si": {"count": 16.0, "mean_ang": 2.364}}}, "before_the_slip_r2SCAN": {"a_ang": 5.514, "a_over_the_host's": 1.0128, "bonds_in_the_cell": {"Ge–Ge": {"count": 31.0, "mean_ang": 2.441}, "Ge–Si": {"count": 130.0, "mean_ang": 2.4}, "Si–Si": {"count": 127.0, "mean_ang": 2.363}}, "mean_bader_charges_e": {"Si": 0.12, "Ge": -0.25}, "cell_ang": [[11.697, -6.753, 0.0], [0.0, 13.507, 0.0], [0.0, 0.0, 19.101]], "atoms_ang": ["Si 1.931 1.139 0.347", "Si 3.905 4.462 0.421", "Si 5.829 1.149 0.360", "Si 7.805 4.477 0.414", "Si 9.771 1.144 0.372", "Ge -0.007 11.261 0.402", "Ge 1.913 7.900 0.404", "Ge 3.858 -2.213 0.414", "Ge 5.895 7.842 0.443", "Si 7.806 -2.245 0.439", "Si 9.757 -5.662 0.362", "Si 0.026 4.518 0.398", "Ge 1.946 1.087 2.749", "Si 3.935 4.533 2.775", "Ge 5.894 1.107 2.756", "Si 7.801 4.502 2.790", "Ge 9.775 1.169 2.775", "Si 0.007 11.255 2.816", "Si 1.945 7.929 2.802", "Si 3.880 -2.256 2.817", "Si 5.838 7.871 2.837", "Si 7.763 -2.285 2.791", "Ge 9.703 -5.658 2.759", "Si 0.011 4.513 2.758", "Ge 3.914 2.272 3.561", "Si 5.866 5.634 3.587", "Si 7.817 2.281 3.593", "Si 9.746 5.592 3.569", "Si 0.031 9.037 3.613", "Si 1.945 -1.156 3.609", "Si 3.893 9.006 3.557", "Si 5.836 -1.156 3.552", "Si 7.762 -4.510 3.593", "Ge 9.736 -1.148 3.577", "Ge -0.017 2.264 3.587", "Ge 1.964 5.656 3.578", "Ge 3.900 2.225 5.992", "Si 5.853 5.655 5.954", "Si 7.850 2.243 5.960", "Ge 9.739 5.624 5.972", "Si -0.003 9.038 5.976", "Si 1.933 -1.121 5.977", "Ge 3.855 8.992 5.960", "Ge 5.853 -1.099 5.948", "Si 7.828 -4.521 5.955", "Si 9.742 -1.149 5.974", "Si -0.036 2.240 5.986", "Si 1.972 5.645 5.978", "Si 0.008 0.008 6.772", "Ge 1.910 3.393 6.761", "Si 3.870 -0.031 6.779", "Ge 5.899 3.395 6.776", "Si 7.832 0.010 6.731", "Si 9.761 3.362 6.776", "Ge 0.003 6.762 6.766", "Si 1.910 10.156 6.778", "Si 3.907 6.729 6.772", "Ge 5.875 -3.398 6.758", "Si 7.774 6.769 6.764", "Si 9.739 -3.383 6.746", "Si -0.009 -0.019 9.140", "Ge 1.932 3.364 9.196", "Si 3.859 -0.016 9.136", "Si 5.893 3.406 9.167", "Ge 7.805 -0.020 9.131", "Si 9.765 3.408 9.140", "Si 0.018 6.739 9.165", "Si 1.923 10.159 9.141", "Si 3.932 6.772 9.137", "Ge 5.833 -3.387 9.199", "Si 7.791 6.751 9.135", "Ge 9.745 -3.392 9.154", "Si 1.927 1.079 9.922", "Ge 3.936 4.529 9.977", "Ge 5.814 1.144 9.942", "Si 7.826 4.516 9.918", "Ge 9.784 1.153 9.966", "Si -0.004 11.264 9.953", "Ge 1.966 7.890 9.957", "Si 3.848 -2.241 9.924", "Si 5.856 7.845 9.969", "Si 7.798 -2.261 9.972", "Si 9.744 -5.675 9.908", "Si -0.009 4.527 9.972", "Ge 1.960 1.083 12.316", "Si 3.903 4.550 12.377", "Si 5.883 1.149 12.336", "Ge 7.804 4.506 12.327", "Si 9.765 1.154 12.363", "Si -0.005 11.239 12.337", "Si 1.939 7.876 12.371", "Ge 3.849 -2.275 12.322", "Si 5.825 7.868 12.339", "Si 7.810 -2.273 12.319", "Ge 9.716 -5.660 12.308", "Si 0.025 4.540 12.321", "Ge 3.929 2.276 13.157", "Si 5.843 5.646 13.140", "Si 7.818 2.237 13.109", "Si 9.776 5.597 13.151", "Si 0.004 9.008 13.152", "Si 1.908 -1.155 13.166", "Si 3.883 8.971 13.131", "Ge 5.860 -1.115 13.097", "Si 7.761 -4.505 13.085", "Ge 9.755 -1.119 13.142", "Ge -0.003 2.284 13.113", "Si 1.944 5.638 13.140", "Si 3.860 2.251 15.557", "Si 5.847 5.624 15.488", "Ge 7.836 2.241 15.511", "Si 9.792 5.592 15.512", "Si 0.010 9.000 15.528", "Si 1.938 -1.132 15.530", "Si 3.856 9.017 15.489", "Ge 5.839 -1.076 15.534", "Ge 7.824 -4.495 15.482", "Si 9.763 -1.119 15.544", "Ge 0.006 2.252 15.559", "Si 1.911 5.612 15.508", "Si 0.001 -0.031 16.322", "Si 1.961 3.402 16.346", "Si 3.854 0.023 16.325", "Ge 5.827 3.382 16.334", "Si 7.836 -0.015 16.316", "Si 9.790 3.378 16.324", "Si 0.001 6.757 16.316", "Si 1.939 10.134 16.300", "Ge 3.881 6.752 16.272", "Ge 5.814 -3.386 16.300", "Ge 7.818 6.706 16.315", "Si 9.752 -3.341 16.316", "Si 0.003 0.013 18.681", "Si 1.956 3.389 18.716", "Si 3.880 0.049 18.686", "Si 5.853 3.388 18.737", "Ge 7.802 0.007 18.710", "Si 9.732 3.367 18.691", "Si -0.024 6.743 18.685", "Si 1.939 10.140 18.662", "Ge 3.899 6.714 18.716", "Ge 5.864 -3.367 18.732", "Si 7.840 6.703 18.718", "Ge 9.751 -3.379 18.714"]}, "run_times": ["r²SCAN relaxation of the perfect crystal, in the DFT code (2 atoms): 6 s on 8 vCPUs (AMD EPYC).", "r²SCAN relaxation and single point of the perfect alloy, in the DFT code, 3 runs (144 atoms): 331 to 526 s each on 16 vCPUs (AMD EPYC).", "r²SCAN relaxation and single point of the alloy, slipped on one plane, in the DFT code, 54 runs (144 atoms): 256 to 484 s each on 16 vCPUs (AMD EPYC).", "HSE06 single points on r²SCAN's structures, in the DFT code (144 atoms): 133 s on one H200.", "PBEsol search for the perfect crystal's volume, in the DFT code (2 atoms): 4 s on 8 vCPUs (AMD EPYC).", "PBEsol single points on r²SCAN's structures, in the DFT code, 19 runs (144 atoms): 101 to 128 s each on 16 vCPUs (AMD EPYC)."]}